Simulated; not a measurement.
{"formula": "Nb3Si", "space_group": "Pm-3n", "property": "phonon-limited electrical resistivity", "method": {"name": "Harmonic phonons and their coupling to the electrons by linear response in r²SCAN, without spin–orbit coupling, and then the Boltzmann equation, whose result our own script scales to the converged plasma energy", "program": "dft", "known_error": "In our tests it gave 0.35 to 1.6 times the measured resistivities of 37 compounds, and typically 0.85 times."}, "notes": ["The mesh of phonons stands for a supercell 15 Å wide. The electrons' smearing of 0.4 eV, with which the phonons were calculated, can hide a weak charge-density wave. For the sums over the Fermi surface, the phonons and their coupling were interpolated onto a much denser mesh.", "In our tests on 20 superconductors, λ in r²SCAN was typically 1.5 times the value inferred from experiment.", "The remaining notes are on the crystal's structure and ground state.", "A real form can lie above another if it is made at high pressure or temperature. DFT can also misrank two forms, as r²SCAN puts rutile above anatase, and hcp Co above bcc."], "caution": "Some of these results are doubtful; see the notes after them.", "values": {"resistivity_300K_microohm_cm": 110, "resistivity_rise_300K_percent_per_K": 0.36, "resistivity_77K_microohm_cm": 17, "resistivity_of_8nm_wire_along_best_of_three_axes_300K_microohm_cm": 120, "current_weighted_mean_free_path_300K_nm": 0.92, "drude_lifetime_300K_fs": 2.6, "electronic_thermal_conductivity_by_wiedemann_franz_300K_W_per_m_K": 6.5, "plasma_energy_eV": 4.1, "root_mean_square_fermi_speed_1e6_m_per_s": 0.3, "states_of_both_spins_at_fermi_level_per_eV_per_atom": 1.16, "electron_phonon_coupling_lambda": 1.69, "transport_electron_phonon_coupling": 1.66, "phonon_energy_below_which_half_of_the_transport_coupling_lies_meV": 17, "phonon_energy_below_which_half_of_the_resistivity_at_77K_lies_meV": 15}, "structure": {"cell": {"a": 5.098}, "sites": [["Nb", "6c", 0.25, 0, 0.5], ["Si", "2a", 0, 0, 0]], "relaxed_in": "r²SCAN", "starting_structure": "a calculated one from the Materials Project"}, "ground_state": {"method": "r²SCAN", "program": "dft", "energy_above_hull_meV_per_atom": 84, "magnetic_order": "none"}, "notes_on_the_results": {"notes": ["In μΩ cm, the resistivity is 1207 times the transport coupling, λ_tr, over the square of the plasma energy in eV, times 0.96 for how fully 300 K excites the phonons, and times 0.98 for the rest: the current favours the states that scatter least, and the bands change within kT of the Fermi level. The rise with temperature and the value at 77 K are by Ziman's formula, which at 77 K lay 10 to 80% above the full Boltzmann equation in our tests.", "The mean free path is so short that a real crystal's resistivity would begin to saturate, below the value given. The wire is a square one along an edge of the cubic cell, whose walls scatter every electron diffusely. Wires in other directions may differ: in our two tests on cubic metals, they gave up to 7% more in NiAl, and about twice as much in ReO₃.", "The mean free path isn't scaled to the converged plasma energy, and its convergence with the mesh for the Fermi surface wasn't checked. With an eighth of the points on the mesh for the Fermi surface, the resistivity comes out 5% lower, and the wire's differs by 6%. The density of states on the mesh for the Fermi surface is 3% above the converged one, so λ is probably about as much too high. The figure that is given for the states at the Fermi level is the converged one, and not the mesh's. The phonons' own mesh wasn't refined. The phonons were calculated directly at none of the wavevectors that would double the primitive cell, so an instability there could be missed.", "Its λ is over 1.3, and one so large is often overstated. In our test, three compounds with one got about two to four times the λ that measurements give. The resistivity rises with λ. Spin fluctuations are left out, and if they are strong here they would add to the resistivity.", "The remaining notes are on the crystal's structure and ground state.", "Another structure of this formula, a measured one (COD 2106741) in space group P4_2/n, lies 74 meV per atom below the crystal."]}, "run_times": {"this_property": ["r²SCAN single point, 2 runs (8 atoms): 5 s (5×5×5 k-mesh) and 8 s (686 k-points) on 4 vCPUs (AMD EPYC).", "r²SCAN relaxation (8 atoms, 250 k-points, 3 steps): 7 s on 4 vCPUs (AMD EPYC).", "r²SCAN DFPT electron–phonon coupling with its ground state, Boltzmann resistivity and Eliashberg equations (8 atoms, 6×6×6 k-mesh, 3×3×3 q-mesh, 16×16×16 fine k- and q-mesh): 36 min on 16 vCPUs (AMD EPYC).", "Together these used 9.6 vCPU-hours."]}}